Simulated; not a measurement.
{"formula": "CdSnAsP", "space_group": "Cc", "property": "spontaneous polarisation and its reversal", "method": {"name": "r²SCAN+rVV10, with a search for a non-polar structure from which the Berry phase could be followed, at 0 K", "program": "The DFT code, with our own scripts for that search", "known_error": "The error of these figures isn't known, since our tests against measurement counted no such run."}, "notes": ["Of five far references that were found, DFT was given only the two that a learned potential, PET-OMat, chose after relaxing each itself. No value here is the potential's.", "References were sought only in the crystal's primitive cell. An antipolar order that needs a larger cell wasn't tried, and could lie far lower, even below the crystal.", "The search can miss a real ferroelectric, as in our tests it did NaNO₂, which reverses by turning its groups.", "The values leave out spin–orbit coupling."], "caution": "Some of these results are doubtful; see the notes after them.", "structure": {"cell": {"a": 8.501, "b": 8.502, "c": 7.228, "beta": 125.65}, "sites": [["Cd", "4a", 0, 0.1354, 0], ["Sn", "4a", 0.0113, 0.3777, 0.5008], ["As", "4a", 0.1341, 0.1243, 0.7497], ["P", "4a", 0.1296, 0.3808, 0.2514]], "relaxed_in": "r²SCAN+rVV10", "starting_structure": "a calculated one from the Open Quantum Materials Database"}, "values": {"spontaneous_polarisation_μC_per_cm2": null, "switching_barrier_upper_bound_meV_per_atom": null, "polar_well_depth_upper_bound_meV_per_atom": null, "ideal_switching_field_upper_bound_MV_per_cm": null}, "ground_state": {"method": "r²SCAN+rVV10", "program": "dft", "energy_above_hull_meV_per_atom": 2, "magnetic_order": "none"}, "notes_on_the_results": {"notes": ["This run failed a check, so its figures are only in these notes, as calculated, and aren't given as values. The non-polar structure that was found is so distant that, without a firm path to it, it says little of the polar well.", "No polarisation or barrier is given. The reference is a non-polar structure halfway to the reversed crystal, but it has no gap, or one under 0.15 eV, in r²SCAN+rVV10 (whose gaps are usually too narrow). Each atom is taken straight to a nearby place of its kind in the reversed copy, so routes on which a group turns far, and most on which layers slide, aren't tried.", "Relaxed with its symmetry held, the reference has space group Imma, and came out 306 meV per atom above the crystal.", "With its own axes and origin, it has a = 5.687 Å, b = 7.809 Å and c = 7.863 Å, with Cd at 4e (0, 0.25, 0.2628), Sn at 4e (0, 0.25, 0.7412), As at 4a (0, 0, 0) and P at 4b (0, 0, 0.5).", "The reference lies so high that it says little of how firmly the crystal is polar, and no depth is given for the polar well.", "The search found only far references, which take a large shear, or a shift of over 1.2 Å for some atom or 0.56 Å as a root mean square. A real crystal may well not switch by so long a route.", "The remaining notes are on the crystal's structure and ground state.", "In r²SCAN+rVV10, a gap as narrow as this crystal's is often half the real one, or less."]}, "run_times": {"this_property": ["The learned potential PET-OMat, screening of polarisation-switching paths (8 atoms, 5 paths): 20 s on 4 vCPUs (AMD EPYC).", "r²SCAN+rVV10 relaxation, 6 runs (8 atoms): from 13 s (224 k-points, 6 steps) to 35 s (504 k-points, 6 steps) on 16 vCPUs (AMD EPYC), summing to 2.5 min.", "Together these used 42 vCPU-minutes."]}}